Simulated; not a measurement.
{"formula": "LiSbSeS", "space_group": "Cc", "property": "Bader charges", "method": {"name": "r²SCAN, with Bader's analysis of the density", "program": "our DFT code", "known_error": "In our tests on over 100 crystals, our DFT code's and VASP's mean charges of an element differed by 0.01 e in the median, and by about 0.3 e at most, in perchlorates, where our DFT code's match a calculation with all the electrons."}, "notes": ["A Bader charge is not an oxidation state: in a salt it's usually smaller, and in an alloy it also counts how the atoms share the space.", "Our own script averages the atoms' charges, and gives any maximum of the density on a bond between two like atoms of a non-metal or metalloid to those atoms.", "The values leave out spin–orbit coupling.", "The remaining notes are on the crystal's structure and ground state.", "The ground state's two gaps alone don't show whether spin–orbit coupling has inverted the bands.", "With spin–orbit coupling a gap in r²SCAN is usually too narrow, unless the bands are inverted, so it needn't be nearer the real one than the gap without."], "caution": "The crystal's structure or ground state is in some doubt; see the notes after the results.", "values": {"mean_charges_e": {"Li": 0.91, "Sb": 1.06, "Se": -0.84, "S": -1.14}, "mean_basin_volumes_Å3": {"Li": 4.3, "Sb": 22.5, "Se": 31.7, "S": 35.0}}, "structure": {"cell": {"a": 12.612, "b": 5.676, "c": 5.738, "beta": 114.49}, "sites": [["Li", "4a", 0, 0.2402, 0], ["Sb", "4a", 0.2214, 0.2491, 0.7303], ["Se", "4a", 0.2584, 0.2502, 0.2993], ["S", "4a", 0.0151, 0.2473, 0.555]], "relaxed_in": "r²SCAN", "starting_structure": "a calculated one, made by putting other elements into a structure from the Materials Project or the Crystallography Open Database and relaxing it with the learned potential PET-OMat"}, "ground_state": {"method": "r²SCAN", "program": "our DFT code", "energy_above_hull_meV_per_atom": 33, "magnetic_order": "none"}, "notes_on_the_results": {"notes": ["The remaining notes are on the crystal's structure and ground state.", "In r²SCAN, a gap as narrow as this crystal's is often half the real one, or less."]}, "run_times": {"this_property": ["Our DFT code, r²SCAN single point with Bader charges (8 atoms, 240 k-points): 54 s on 4 vCPUs (Intel Xeon)."]}}